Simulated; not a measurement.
{"formula": "Sc5In2Si", "space_group": "I4/mcm", "property": "orbital make-up of the electronic states", "method": {"name": "r²SCAN, with Löwdin's projections of the states", "program": "our DFT code", "known_error": "In our tests on 61 crystals, our DFT code and VASP agreed within 0.05 eV on a centre and 1 point on a share nine times in ten, but another choice of orbitals often changes a share by 10 to 60% of itself, and typically moves a centre by 0.1 eV, or by 0.3 for an early metal's d and 0.7 for a metal's p."}, "notes": ["Our DFT code projects the states on free atoms' orbitals, made orthogonal by Löwdin's method, and our own script averages over energy, so counts and shares are approximate.", "A shell's centre is the mean energy of the middle 80% of its filled states, over all its element's atoms, and its marks are the means around their 10% and 90% points. Its count includes its share of the bonds, so a formally empty shell has one too.", "Energies are from the Fermi level, and states are counted down to −17 eV. A shell may have gaps between its marks, so its centre is a mean and needn't be a level. Weight in a distant band can pull a mark far out, and the centre too.", "Densities of states are of both spins, and are converged to about 5%, except beside narrow peaks and in dips. Those at the Fermi level are averaged over about 0.1 eV, so beside a steep edge they take in its tail.", "The rest of the states lies in shells that aren't named, such as most elements' outer s, or in no orbital, as between the atoms. Most metals' empty p shells aren't projected on, so their neighbours' counts and shares take in part of that weight.", "The d shell of Sc is wide enough to take in part of the neighbours' states, so its weight in the filled states and at the Fermi level can be too high.", "These states are calculated without spin–orbit coupling, which would split In 5p."], "caution": "The crystal's structure or ground state is in some doubt; see the notes after the results.", "structure": {"cell": {"a": 11.277, "c": 5.476}, "sites": [["Sc", "4b", 0, 0.5, 0.25], ["Sc", "16k", 0.0765, 0.2089, 0], ["In", "8h", 0.1639, 0.6639, 0], ["Si", "4a", 0, 0, 0.25]], "relaxed_in": "r²SCAN", "starting_structure": "a calculated one, made by putting other elements into a structure from the Materials Project or the Crystallography Open Database and relaxing it with the learned potential PET-OMat"}, "values": {"filled_shells": {"Sc 3d": {"electrons_per_atom": 1.8, "centre_eV": -1.35, "lower_mark_eV": -4.5, "upper_mark_eV": -0.2}, "In 5s": {"electrons_per_atom": 1.3, "centre_eV": -5.87, "lower_mark_eV": -7.0, "upper_mark_eV": -3.6}, "In 5p": {"electrons_per_atom": 2.8, "centre_eV": -1.83, "lower_mark_eV": -4.0, "upper_mark_eV": -0.5}, "Si 3p": {"electrons_per_atom": 3.2, "centre_eV": -2.78, "lower_mark_eV": -5.7, "upper_mark_eV": -1.3}}, "states_at_the_fermi_level_per_eV_per_atom": 0.86, "mean_states_per_eV_per_atom_in_ranges_from_the_fermi_level": {"−1.5 to 0 eV": 0.73, "−0.3 to 0 eV": 0.86, "0 to 0.3 eV": 0.99, "0 to 1.5 eV": 0.97}, "shares_at_the_fermi_level_percent": {"Sc 3d": 81, "In 5p": 9, "Si 3p": 2, "In 5s": 1, "the rest": 7}, "states_at_the_fermi_level_per_eV_per_atom_of_its_element": {"Sc 3d": 1.12, "In 5s": 0.018, "In 5p": 0.32, "Si 3p": 0.11}}, "ground_state": {"method": "r²SCAN", "program": "our DFT code", "energy_above_hull_meV_per_atom": 29, "magnetic_order": "ferromagnetic", "kind_of_order_is_decided_in_this_method": false}, "notes_on_the_results": {"notes": ["Within 1.5 eV of the Fermi level the density of states, per eV and atom and averaged over about 0.1 eV, is highest (1.31) at +0.50 eV. Within 1.5 eV of the Fermi level it is lowest (0.56) at −0.85 eV.", "The remaining notes are on the crystal's structure and ground state.", "The magnetic order is undecided, since the lowest states are too close to rank with confidence. DFT often gives a metal weak moments that the real one lacks, so this one's may not be real."]}, "run_times": {"this_property": ["Our DFT code, r²SCAN single point with density of states, 2 runs (16 atoms, 13×13×13 k-mesh for the density of states, spin-polarised): 1.8 min (7×7×7 k-mesh) and 3.8 min (11×11×11 k-mesh) on 16 vCPUs (AMD EPYC)."]}}